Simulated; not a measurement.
{"material": "amorphous Hf₂Sc₂O₇ on GaN", "family": "amorphous insulators on GaN and silicon carbide", "design": {"channel": "GaN", "host": "Hf", "guest": "Sc", "share": 0.5, "nitrogen": 0}, "what": "one cell of amorphous Hf₂Sc₂O₇", "formula": "Hf18Sc18O63", "method": "Quenched from the melt with the learned potential PET-MAD, which also gave the vibrations, and relaxed with its cell in r²SCAN (our DFT code). The gap with vibrations is from one snapshot, so its difference from the gap at rest is noisy. A gap is at Γ. It passes over one filled level for every 20 anions, and up to as many empty ones that are spread over fewer than ten atoms. The optical permittivity is from r²SCAN in VASP.", "check_against_measurements": {"summary": "Barriers for holes were compared with 18 photoemission values from three groups, mostly of simple oxides on GaN. A change of insulator within one group's values was 0.63 eV off, against 1.03 eV for predicting no change, but among the metal oxides alone it was hardly better than predicting no change. Barriers for electrons failed the same check (1.6 eV off, no better than no change), and oxynitrides, the interface's own dipole and the other properties are unchecked.", "properties": {"barrier for holes": {"bar": "missed, with an error in a change of 0.63 eV, where 0.5 was allowed and predicting no change gives 1.03", "least_change_taken_as_resolved": "0.65 eV"}}, "failed": {"barrier for electrons": "an error in a change of 1.63 eV, against a bar of 0.50 and 1.60 for predicting no change"}}, "known_limit": "Against 12 measured cases on GaN and SiC, ten of this method's conduction edges were within about 0.8 eV, as often high as low. MgO's was about 3 eV too low, and that of an oxide of Al and Ti 1.5 eV too high. So a change in the barrier for electrons between insulators was no better than predicting none.", "caveats": ["By our own rule, a cell is partly crystallised if its cations' strongest Bragg peak is over half a perfect crystal's. Glassy ones have 0.15 to 0.4 of it, and some lie between.", "The hybrid's gaps of these glasses can miss those of real films by about 2 eV either way. Silica's is 9.9 eV against a measured 8.9 (Afanas'ev and Stesmans, 2000), and MgO's barriers on GaN are 2.3 eV for holes and 0.1 for electrons, against a measured 1.2 and 2.8 (Supardan and colleagues, 2019)."], "quench_ps": 13.8, "partly_crystallised": false, "density_g_cm3": 6.458, "optical_permittivity_zz": 3.931, "gap_ev": {"r2scan": 4.427, "hse06": 5.605, "dielectric_dependent_pbe0": 6.415, "dielectric_dependent_pbe0_with_vibrations": 6.426}, "cations": {"Hf": {"anions_around": 6.111, "median_bond_angstrom": 2.091}, "Sc": {"anions_around": 5.722, "median_bond_angstrom": 2.102}}, "largest_force_left_ev_angstrom": 0.027, "structure_from_learned_potential": {"lattice_angstrom": [[10.896, 0.0, 0.0], [0.0, 10.896, 0.0], [0.0, 0.0, 10.896]], "sites_fractional": [["Hf", 0.5244, 0.7507, 0.4916], ["O", 0.3157, 0.487, 0.2075], ["O", 0.0512, 0.1292, 0.2763], ["Sc", 0.4787, 0.4789, 0.3233], ["Hf", 0.0874, 0.2624, 0.6852], ["Sc", 0.9905, 0.7638, 0.3449], ["Sc", 0.3783, 0.0128, 0.5789], ["Hf", 0.9465, 0.2266, 0.0694], ["O", 0.9716, 0.6973, 0.0113], ["O", 0.125, 0.3913, 0.8192], ["O", 0.5462, 0.5397, 0.1493], ["Sc", 0.9315, 0.4853, 0.2538], ["O", 0.8516, 0.647, 0.3361], ["O", 0.2419, 0.5502, 0.6938], ["O", 0.3057, 0.7821, 0.943], ["Sc", 0.6714, 0.1046, 0.1002], ["Sc", 0.3962, 0.6092, 0.0553], ["O", 0.7849, 0.5333, 0.132], ["Hf", 0.3138, 0.4183, 0.8062], ["Sc", 0.1597, 0.0315, 0.1505], ["O", 0.6602, 0.0876, 0.2757], ["O", 0.574, 0.2463, 0.0268], ["O", 0.6859, 0.4646, 0.9088], ["O", 0.8297, 0.0542, 0.0108], ["Sc", 0.6528, 0.1062, 0.6099], ["Hf", 0.6569, 0.3938, 0.0965], ["O", 0.5234, 0.0184, 0.0547], ["O", 0.9573, 0.9015, 0.5762], ["Sc", 0.1615, 0.997, 0.8691], ["Hf", 0.7799, 0.5651, 0.4961], ["Hf", 0.0505, 0.5573, 0.7279], ["O", 0.0835, 0.1281, 0.01], ["O", 0.0769, 0.1887, 0.5116], ["O", 0.5993, 0.8105, 0.3164], ["Hf", 0.9769, 0.0406, 0.4385], ["Hf", 0.4321, 0.2881, 0.5695], ["O", 0.8826, 0.2656, 0.9072], ["Hf", 0.8215, 0.806, 0.69], ["O", 0.5838, 0.3437, 0.2639], ["O", 0.7397, 0.9756, 0.7159], ["Hf", 0.2174, 0.5445, 0.3602], ["O", 0.4235, 0.5708, 0.8722], ["O", 0.2479, 0.9449, 0.7053], ["O", 0.332, 0.327, 0.9696], ["O", 0.9166, 0.8976, 0.8397], ["Sc", 0.4001, 0.1779, 0.0545], ["Sc", 0.2048, 0.3947, 0.0881], ["O", 0.3791, 0.6497, 0.3868], ["O", 0.3298, 0.1524, 0.4669], ["O", 0.4776, 0.6994, 0.6665], ["O", 0.2643, 0.2207, 0.1896], ["O", 0.3246, 0.9647, 0.2245], ["Sc", 0.8105, 0.6202, 0.9583], ["O", 0.4801, 0.1341, 0.6694], ["O", 0.1437, 0.7029, 0.447], ["Sc", 0.3163, 0.7051, 0.772], ["Hf", 0.6604, 0.6921, 0.1928], ["O", 0.3, 0.0361, 0.9868], ["O", 0.032, 0.1076, 0.7646], ["O", 0.1013, 0.8977, 0.0113], ["O", 0.6002, 0.2608, 0.5012], ["O", 0.7877, 0.2685, 0.1633], ["O", 0.1203, 0.7327, 0.7476], ["O", 0.8252, 0.4129, 0.3928], ["O", 0.8014, 0.104, 0.4722], ["O", 0.0221, 0.3806, 0.1197], ["Sc", 0.7029, 0.9524, 0.3815], ["O", 0.358, 0.8486, 0.4974], ["Hf", 0.1969, 0.2384, 0.3674], ["Hf", 0.8557, 0.0806, 0.8213], ["O", 0.3389, 0.3938, 0.4306], ["Hf", 0.1408, 0.7175, 0.0703], ["O", 0.762, 0.2119, 0.7221], ["Hf", 0.8079, 0.3863, 0.7751], ["O", 0.883, 0.9167, 0.33], ["O", 0.6078, 0.5818, 0.4141], ["O", 0.7122, 0.7504, 0.5473], ["Sc", 0.7173, 0.2542, 0.3611], ["O", 0.9192, 0.5234, 0.8498], ["O", 0.0834, 0.6072, 0.234], ["Sc", 0.58, 0.5702, 0.7624], ["O", 0.1038, 0.4002, 0.3638], ["O", 0.7658, 0.7816, 0.0806], ["O", 0.1037, 0.8442, 0.2235], ["O", 0.2708, 0.2764, 0.6803], ["O", 0.727, 0.6998, 0.81], ["O", 0.1436, 0.9439, 0.4336], ["O", 0.2143, 0.5589, 0.9991], ["Hf", 0.4013, 0.8863, 0.0694], ["O", 0.527, 0.7507, 0.0712], ["O", 0.9594, 0.3931, 0.6519], ["Hf", 0.2677, 0.8267, 0.3381], ["O", 0.4705, 0.4132, 0.6998], ["O", 0.71, 0.4857, 0.652], ["Sc", 0.1304, 0.8416, 0.5964], ["O", 0.568, 0.9532, 0.5179], ["O", 0.9209, 0.6429, 0.6118], ["Sc", 0.912, 0.8752, 0.0185], ["O", 0.3076, 0.7359, 0.172]]}, "structure_after_r2scan": {"lattice_angstrom": [[11.051, 0.034, 0.408], [0.034, 11.083, 0.206], [0.408, 0.206, 10.58]], "sites_fractional": [["Hf", 0.5218, 0.7294, 0.4839], ["O", 0.2843, 0.433, 0.274], ["O", 0.0115, 0.1155, 0.223], ["Sc", 0.4751, 0.4748, 0.3338], ["Hf", 0.1059, 0.2826, 0.6391], ["Sc", 0.9603, 0.7345, 0.3789], ["Sc", 0.412, 0.9866, 0.5959], ["Hf", 0.9492, 0.226, 0.0684], ["O", 0.9797, 0.6942, 0.051], ["O", 0.1173, 0.4062, 0.7831], ["O", 0.5314, 0.5416, 0.1471], ["Sc", 0.9172, 0.5125, 0.2114], ["O", 0.8232, 0.6529, 0.3017], ["O", 0.2106, 0.6123, 0.7403], ["O", 0.3061, 0.7803, 0.9758], ["Sc", 0.665, 0.1193, 0.0852], ["Sc", 0.3944, 0.627, 0.057], ["O", 0.7737, 0.5416, 0.0968], ["Hf", 0.2954, 0.4418, 0.7948], ["Sc", 0.1695, 0.0564, 0.1302], ["O", 0.6455, 0.0938, 0.2673], ["O", 0.5573, 0.2599, 0.0293], ["O", 0.6674, 0.4482, 0.895], ["O", 0.8339, 0.0595, 0.0183], ["Sc", 0.6754, 0.0882, 0.6209], ["Hf", 0.6471, 0.4015, 0.0869], ["O", 0.528, 0.0321, 0.0204], ["O", 0.9322, 0.8664, 0.518], ["Sc", 0.1468, 0.0021, 0.8654], ["Hf", 0.7678, 0.5417, 0.4745], ["Hf", 0.0362, 0.5511, 0.685], ["O", 0.0938, 0.1432, 0.9825], ["O", 0.1398, 0.2369, 0.4544], ["O", 0.6001, 0.8105, 0.3129], ["Hf", 0.9687, 0.0086, 0.3798], ["Hf", 0.4571, 0.2672, 0.6079], ["O", 0.8977, 0.2615, 0.8945], ["Hf", 0.8088, 0.7888, 0.6664], ["O", 0.5857, 0.3454, 0.2706], ["O", 0.7839, 0.9617, 0.7185], ["Hf", 0.2133, 0.5676, 0.3957], ["O", 0.4156, 0.5794, 0.8767], ["O", 0.2447, 0.8981, 0.7205], ["O", 0.3141, 0.3468, 0.9567], ["O", 0.976, 0.9316, 0.8688], ["Sc", 0.3992, 0.1896, 0.9992], ["Sc", 0.2055, 0.3935, 0.1107], ["O", 0.3826, 0.6118, 0.4363], ["O", 0.3765, 0.1245, 0.4834], ["O", 0.4813, 0.7122, 0.6736], ["O", 0.282, 0.2091, 0.1715], ["O", 0.3158, 0.9647, 0.2156], ["Sc", 0.8418, 0.6455, 0.9373], ["O", 0.4963, 0.1075, 0.7022], ["O", 0.1474, 0.7268, 0.4855], ["Sc", 0.3276, 0.7299, 0.785], ["Hf", 0.6603, 0.691, 0.1851], ["O", 0.303, 0.0367, 0.9668], ["O", 0.0472, 0.1181, 0.7208], ["O", 0.1101, 0.9049, 0.0449], ["O", 0.6249, 0.2421, 0.5181], ["O", 0.7761, 0.2736, 0.1376], ["O", 0.9764, 0.7331, 0.7262], ["O", 0.8263, 0.4105, 0.3547], ["O", 0.8128, 0.0874, 0.4476], ["O", 0.0238, 0.3773, 0.1244], ["Sc", 0.6932, 0.9531, 0.3657], ["O", 0.382, 0.853, 0.4745], ["Hf", 0.2957, 0.2395, 0.3656], ["Hf", 0.8828, 0.0836, 0.8191], ["O", 0.394, 0.354, 0.4562], ["Hf", 0.1412, 0.7281, 0.1123], ["O", 0.7531, 0.1958, 0.7412], ["Hf", 0.8039, 0.3715, 0.7706], ["O", 0.8608, 0.9073, 0.2776], ["O", 0.6084, 0.5793, 0.387], ["O", 0.7041, 0.7201, 0.539], ["Sc", 0.7178, 0.2496, 0.3488], ["O", 0.9059, 0.5153, 0.8278], ["O", 0.0664, 0.6016, 0.2784], ["Sc", 0.5815, 0.5628, 0.7674], ["O", 0.1489, 0.4694, 0.5404], ["O", 0.7644, 0.787, 0.0586], ["O", 0.0812, 0.8493, 0.2726], ["O", 0.2821, 0.2745, 0.6955], ["O", 0.7196, 0.6932, 0.8072], ["O", 0.1378, 0.9744, 0.4616], ["O", 0.2182, 0.5655, 0.0527], ["Hf", 0.4096, 0.9068, 0.0621], ["O", 0.5172, 0.7629, 0.0835], ["O", 0.9445, 0.3735, 0.6367], ["Hf", 0.2474, 0.8552, 0.3609], ["O", 0.465, 0.4218, 0.7028], ["O", 0.7045, 0.4738, 0.6435], ["Sc", 0.0927, 0.8511, 0.6175], ["O", 0.5904, 0.9447, 0.535], ["O", 0.9216, 0.6116, 0.5332], ["Sc", 0.913, 0.8897, 0.064], ["O", 0.2831, 0.7133, 0.2362]]}, "run_times": ["r²SCAN and HSE06 on the channel's crystal in our DFT code (4 atoms): 11 s on 16 vCPUs (Intel Xeon).", "melt, quench and vibrations of the glass with PET-MAD, 6 runs (99 atoms): 1,914 to 2,050 s each on 4 vCPUs (AMD EPYC).", "r²SCAN relaxation of the glass in our DFT code, 6 runs (99 atoms): 105 to 473 s each on 16 vCPUs (AMD EPYC, Intel Xeon).", "levels of the glass in our DFT code, once with HSE06 and twice with dielectric-dependent PBE0, 6 runs (99 atoms): 345 to 867 s each on 16 vCPUs (AMD EPYC, Intel Xeon).", "melt and quench of the insulator on the channel with PET-MAD, 10 runs (287 atoms): 755 to 1,766 s each on 16 vCPUs (AMD EPYC, Intel Xeon).", "r²SCAN relaxation of the stack in our DFT code, 10 runs (377 atoms): 460 to 949 s each on 16 vCPUs (AMD EPYC, Intel Xeon)."]}